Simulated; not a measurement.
{"formula": "Cs3Sb2I9", "space_group": "P-3m1", "property": "Mössbauer parameters", "of": {"nucleus": "121Sb"}, "method": {"name": "r²SCAN+rVV10", "program": "dft", "known_error": "In our tests its isomer shifts missed 16 measured ones by 0.5 mm/s on average, and its quadrupole couplings missed 83 measured ones of various elements, three of them Sb's, by 10% in the median."}, "notes": ["The parameters are for atoms at rest. Velocities are for the γ ray of 37.13 keV. The coupling is eQVzz, for the ground level's tabulated quadrupole moment Q of −543 mb (Stone, IAEA, INDC(NDS)-0833, 2021).", "The isomer shift is against InSb, from the density at the nucleus by a straight line that is fitted to the measured shifts of 16 sites. In our tests that line put InSb itself at +0.47 mm/s, and not at zero. How well it ranks similar crystals hasn't been tested.", "Spin–orbit coupling is left out, which can move the gradients at and beside Sb and I. In our tests it moved some heavy elements' by next to nothing, and Bi's in Bi₂Se₃ by over half.", "The remaining notes are on the crystal's structure and ground state.", "The gap of a halide in r²SCAN+rVV10 is typically 25 to 35% too narrow, by our tests.", "With spin–orbit coupling a gap in r²SCAN+rVV10 is usually too narrow, so it needn't be nearer the real one than the gap without."], "values": {"sites": {"Sb": {"isomer_shift_mm_per_s": -7.5, "quadrupole_coupling_mm_per_s": 1.24, "Vzz_1e21_V_per_m2": -2.84, "asymmetry": 0, "Vzz_axis": "along c"}}}, "structure": {"cell": {"a": 8.39, "c": 10.364}, "sites": [["Cs", "1a", 0, 0, 0], ["Cs", "2d", "1/3", "2/3", 0.3294], ["Sb", "2d", "1/3", "2/3", 0.8105], ["I", "3e", 0.5, 0, 0], ["I", "6i", 0.1656, 0.8344, 0.6614]], "relaxed_in": "r²SCAN+rVV10", "starting_structure": "a measured one from the Crystallography Open Database"}, "ground_state": {"method": "r²SCAN+rVV10", "program": "dft", "energy_above_hull_meV_per_atom": 0, "magnetic_order": "none"}, "notes_on_the_results": {"notes": ["By Löwdin's projections, Sb's valence shell holds 1.94 s and 2.47 p electrons, of which the p orbital along the axis of Vzz holds 0.84 electrons, and the two across it 0.81 each on average. These counts move charge from anions to cations, so they compare only between sites with like neighbours, and to about 0.03 electron. In our tests an imbalance of under 0.2 electron followed the gradient poorly. In a few test crystals an s electron was worth about −19 mm/s of shift, and a p electron +1."]}, "run_times": {"this_property": ["r²SCAN+rVV10 single point with electric field gradients (14 atoms, 100 k-points): 10 s on 16 vCPUs (AMD EPYC).", "r²SCAN+rVV10 single point (14 atoms, 100 k-points): 16 s on 16 vCPUs (AMD EPYC).", "Together these used 6.9 vCPU-minutes."]}}